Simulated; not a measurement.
{"formula": "Ag2NCl3", "space_group": "C2/m", "property": "effective masses", "method": {"name": "r²SCAN+rVV10 without spin–orbit coupling or phonons, as the bare bands' conductivity masses, averaged over each edge's carriers at 300 K", "program": "The DFT code and BoltzTraP2 26.3.1"}, "notes": ["A carrier's mass is the harmonic mean over directions.", "The distance to the next band is the least at one k-point, among the states within 0.1 eV of the edge.", "Coordinates of k are in the reciprocal axes of the conventional cell.", "The remaining notes are on the crystal's structure and ground state.", "r²SCAN+rVV10 puts Cu's and Ag's filled d levels too high, so such a compound's gap is typically 1 to 2 eV too narrow, and can close."], "caution": "Some of these results are doubtful; see the notes after them.", "structure": {"cell": {"a": 12.175, "b": 5.692, "c": 7.9, "beta": 96.79}, "sites": [["Ag", "4i", 0.1374, 0, 0.4231], ["Ag", "4i", 0.2604, 0, 0.8458], ["N", "4i", 0.4552, 0, 0.0019], ["Cl", "4i", 0.0599, 0, 0.7096], ["Cl", "4i", 0.1901, 0, 0.1266], ["Cl", "4i", 0.3375, 0, 0.5667]], "relaxed_in": "r²SCAN+rVV10", "starting_structure": "a calculated one from the Alexandria database"}, "values": {"electron_mass_mₑ": 4.3, "electron_masses_by_direction_mₑ": {"at 11° from the normal to the ab plane": 2.2, "along b": 7.0, "at 11° from a": 10}, "electron_density_of_states_mass_mₑ": 4.3, "effective_density_of_conduction_states_at_300_K_per_cm3": 2.2e+20, "conduction_bottom_at": "zone-boundary point k = (0, 0, 0.5)", "distance_to_the_next_conduction_band_eV": 3.09, "hole_mass_mₑ": 1.8, "hole_masses_by_direction_mₑ": {"along b": 0.73, "at 6° from the normal to the ab plane": 4.2, "at 6° from a": 22}, "hole_density_of_states_mass_mₑ": 4.1, "effective_density_of_valence_states_at_300_K_per_cm3": 2.1e+20, "valence_top_at": "near k = (0.02, 0.46, 0.49)", "distance_to_the_next_valence_band_eV": 0.07}, "ground_state": {"method": "r²SCAN+rVV10", "program": "dft", "energy_above_hull_meV_per_atom": 36, "magnetic_order": "none"}, "notes_on_the_results": {"notes": ["The gap of these bands, 0.19 eV, is well under HSE06's with spin–orbit coupling, 0.44, so their edges may be other states than the real ones, or have other shapes.", "The remaining notes are on the crystal's structure and ground state.", "The crystal's relaxation began in space group P-1 with 12 atoms in the primitive cell, and ended within 0.03 Å of the higher symmetry of space group C2/m.", "The crystal's strongest bonds, judged by their lengths, formed layers before its relaxation, and now form a three-dimensional network."], "on_the_method": {"known_error": "We have no test on bands as narrow as its electrons', whose masses depend strongly on the functional, and whose real carriers often hop as small polarons."}}, "run_times": {"this_property": ["r²SCAN+rVV10 single point with band energies, 6 runs (12 atoms, 96 k-points): from 9 s (bands at 1 k-point) to 32 s (bands at 320 k-points) on 16 vCPUs (Intel Xeon), summing to 2.1 min.", "BoltzTraP2, band interpolation and Boltzmann transport (12 atoms, 4 bands, 613 irreducible k-points): 6 s on 4 vCPUs (Intel Xeon).", "Together these used 33 vCPU-minutes."]}}